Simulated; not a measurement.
{"formula": "K3In3RuO8", "space_group": "R-3m", "property": "refractive index and optical absorption", "method": {"name": "r²SCAN by independent particles, moved to HSE06's gap, without excitons, local fields, phonons or spin–orbit coupling", "program": "dft", "known_error": "We have no test on magnets, and in our tests on 54 other crystals with direct gaps over 1.2 eV, it missed the refractive index measured below the gap by 3% on average."}, "notes": ["Spin–orbit coupling, which is left out, may change the gap and this spectrum.", "The onsets share the error of HSE06's gap. In our one test on a magnet of a 4d or 5d metal HSE06's gap was about 2 eV wider than the measured one, and in 44 magnetic insulators of 3d metals it missed by 0.7 eV on average.", "Coordinates of k are in the reciprocal axes of the conventional cell.", "The remaining notes are on the crystal's structure and ground state.", "r²SCAN can choose the wrong magnetic order, or give one to a crystal that really has none."], "caution": "Some of these results are doubtful; see the notes after them.", "structure": {"cell": {"a": 6.496, "c": 18.449}, "sites": [["K", "9d", 0.5, 0, 0.5], ["In", "9e", 0.5, 0, 0], ["Ru", "3a", 0, 0, 0], ["O", "6c", 0, 0, 0.2725], ["O", "18h", 0.1549, 0.8451, 0.0574]], "relaxed_in": "r²SCAN", "starting_structure": "a calculated one from the Alexandria database"}, "values": {"refractive_index_at_long_wavelengths": 1.97, "electronic_permittivity": 3.87, "refractive_index_at_589_nm": 1.76, "refractive_index_at_589_nm_by_polarisation": {"across c": 1.73, "along c": 1.81}, "birefringence_at_long_wavelengths": 0.193, "birefringence_at_589_nm": 0.082, "abbe_number": null, "onset_of_direct_absorption_at_1_per_μm_eV": 1.88, "onset_above_band_gap_eV": 0.0, "onset_of_direct_absorption_at_10_per_μm_eV": 1.91, "direct_absorption_at_589_nm_per_μm": 2.3, "efficiency_of_an_ideal_solar_cell_0.5_μm_thick_by_direct_absorption_percent": 10.6}, "ground_state": {"method": "r²SCAN", "program": "dft", "energy_above_hull_meV_per_atom": 21, "magnetic_order": "ferromagnetic", "kind_of_order_is_decided_in_this_method": false}, "notes_on_the_results": {"notes": ["Every transition is moved up by 1.38 eV, which makes the least direct gap 1.88 eV, as in HSE06. That is also its band gap.", "The transition across r²SCAN's least direct gap, at the zone-boundary point k = (0.5, 0, 0.5), is forbidden or nearly so: its Kane energy 2|p|²/m is under 0.01 eV. No transition at that point up to 3.0 eV higher has a mean Kane energy of 1 eV. But absorption is strong just above that gap, so the transition across the least direct gap doesn't describe the edge.", "Up to 9 eV, the mean ε₂, smoothed by 0.1 eV, has peaks of 1.6 at 2.0 eV, 2.3 at 4.2 eV and 4.6 at 6.9 eV.", "Light of 589 nm lies above the direct gap, so the index there is the real part of a complex one, which we haven't tested and which can change fast with the wavelength. The mean index doesn't rise from 656 nm to 486, where it is 2.64 and 1.96, so it has no Abbe number.", "Sunlight (AM1.5G) offers 17.6 mA/cm² above the band gap of 1.88 eV, of which a film 500 nm thick on a mirror, with no reflection at its front, absorbs 7.4. With only the radiative loss of a perfect absorber with that gap, a film's efficiency would be 10.6%. That is as uncertain as the absorption near the edge.", "The shift exceeds the gap that it corrects, so the strength of the absorption near the edge is uncertain. Where that absorption is strong, the index is uncertain too, even at long wavelengths. In a magnet one shift for all transitions is crude, and those within an ion's own shell, which colour many such crystals, are missing.", "HSE06 can hold up moments and open a false gap in a compound of a 4d or 5d metal that is really a metal, as many ruthenates and molybdates are.", "The remaining notes are on the crystal's structure and ground state.", "The magnetic order is undecided, since the lowest states are too close to rank with confidence.", "The gap depends on the order: in r²SCAN and on the same k-points, another state, with opposed spins and no net moment, has a gap that is 0.07 eV wider.", "Without a U, the gap in r²SCAN of a compound with moments on an open d shell can be several times too narrow.", "The ground state leaves out spin–orbit coupling, which is strong on Ru, and can change or remove the moments, and with them the order and any gap."]}, "run_times": {"this_property": ["HSE06 single point with band energies (15 atoms, 50 k-points, bands at 3 k-points, spin-polarised): 2.6 min on 16 vCPUs (Intel Xeon).", "PBEsol+U single point, 2 runs (15 atoms, 16 k-points, spin-polarised): 7 to 10 s each on 4 vCPUs (Intel Xeon).", "PBEsol+U search for the lowest filling of the orbitals (15 atoms, 16 k-points, spin-polarised, light settings): 1.8 min on 4 vCPUs (Intel Xeon).", "HSE06 single point with band energies (15 atoms, 50 k-points, bands at 3 k-points, spin-polarised): 1.9 min on 16 vCPUs (Intel Xeon).", "r²SCAN single point with independent-particle optics (15 atoms, 200 k-points, 119 bands, k·p interpolation between the k-points, spin-polarised): 38 s on 16 vCPUs (Intel Xeon).", "r²SCAN single point with independent-particle optics (15 atoms, 200 k-points, 1 k-point for the optics, 23 empty bands, spin-polarised): 22 s on 16 vCPUs (Intel Xeon).", "Together these used 95 vCPU-minutes."]}}